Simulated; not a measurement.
{"formula": "Ba6InSn2", "space_group": "Immm", "property": "relaxed structure and formation energy", "method": {"name": "r²SCAN", "program": "dft", "known_error": "On alloys and other crystals with few anions or none in our tests, it missed measured formation enthalpies by 0.05 eV per atom and volumes by 1.5% on average. Its competing phases and elements may have used any of our builds. Put on one zero, their energies agreed within 0.13 meV per atom in nine of ten, but about one magnetic run in fifty ended in another state."}, "notes": ["A learned potential took the relaxation's first steps, and DFT finished it. No distortion of lower symmetry was looked for, except any that an order of spins or orbitals brings, so the crystal may be unstable against one.", "The values with spin–orbit coupling rest on a further run, with no atom moved and the spins started along c. All the others leave it out.", "The hull is built from a list of measured and predicted phases of these elements, in the same method. Most of those were relaxed by a learned potential and then loosely by DFT, which in a few left the potential's cell as it was.", "The states at the Fermi level are averaged over about 0.1 eV.", "A label such as Ba1 counts that element's sites, in the structure's order.", "The formation energy is relative to bcc Ba, tetragonal In and grey Sn.", "Our list of phases has no other structure of this formula, so none was compared.", "r²SCAN puts grey tin, the reference for Sn, about 0.1 eV per atom too far below white tin, the metal (against the real difference in Mehl et al., arXiv:2010.07168). So a metal's formation energy can be about 0.1 eV too high for each Sn atom, as our fit to measured intermetallics also finds, with a wide scatter. That changes its energy above the hull only where elemental Sn is a competing phase."], "caution": "Some of these results are doubtful; see the notes after them.", "values": {"formation_energy_eV_per_atom": -0.565, "energy_above_hull_meV_per_atom": 94, "cohesive_energy_eV_per_atom": 2.91, "band_gap_eV": 0.0, "states_at_fermi_level_per_eV_per_atom": 0.56, "unenhanced_sommerfeld_coefficient_mJ_per_K2_per_mol_of_atoms": 1.32, "density_g_per_cm3": 4.64, "volume_Å3_per_atom": 46.81, "magnetic_order": "ferromagnetic", "kind_of_order_is_decided_in_this_method": true, "net_moment_μB_per_formula_unit": 2.27, "formation_energy_with_spin_orbit_eV_per_atom": -0.568, "band_gap_with_spin_orbit_eV": 0.0, "states_at_fermi_level_with_spin_orbit_per_eV_per_atom": 0.57, "dimensions_of_bonding": 3, "is_polar": false, "nearest_neighbours_Å": {"Sn–Sn": 2.96, "Ba–Sn": 3.49, "Ba–In": 3.78}, "neighbours": {"Ba1": "2 Sn at 3.54 and 3.93 Å, 2 In at 3.85 and 3.86 Å and 9 Ba at 4.33 to 4.52 Å", "Ba2": "3 Sn (1 at 3.49 and 2 at 3.57 Å), 10 Ba at 4.13 to 4.66 Å and 1 In at 4.13 Å", "Ba3": "3 Sn (2 at 3.62 and 1 at 3.71 Å), 1 In at 3.78 Å and 9 Ba at 4.07 to 4.66 Å [1 more In at 4.60 Å]", "In1": "8 Ba (4 at 3.78 and 4 at 3.86 Å)", "In2": "8 Ba (4 at 3.85 and 4 at 4.13 Å)", "Sn1": "8 Ba (2 at 3.54, 4 at 3.57 and 2 at 3.71 Å)", "Sn2": "1 Sn at 2.96 Å and 8 Ba (2 at 3.49, 4 at 3.62 and 2 at 3.93 Å)"}, "shortest_distances_of_other_pairs_Å": {"In–Sn": 3.93}, "lowest_mixture_of_other_formulas": [{"formula": "Ba2Sn", "space_group": "Pnma", "share_of_atoms": 0.667, "formation_energy_eV_per_atom": -0.769, "structure_is_from": "the Materials Project"}, {"formula": "Ba28In11", "space_group": "Imm2", "share_of_atoms": 0.255, "formation_energy_eV_per_atom": -0.395, "structure_is_by_analogy": true}, {"formula": "BaIn", "space_group": "Cmcm", "share_of_atoms": 0.078, "formation_energy_eV_per_atom": -0.579, "structure_is_from": "the Materials Project"}], "energy_above_that_mixture_meV_per_atom": 94}, "structure": {"cell": {"a": 11.58, "b": 11.662, "c": 12.479}, "sites": [["Ba", "8l", 0, 0.1937, 0.2504], ["Ba", "8m", 0.3088, 0, 0.3347], ["Ba", "8n", 0.2753, 0.1746, 0], ["In", "2a", 0, 0, 0], ["In", "2c", 0.5, 0.5, 0], ["Sn", "4g", 0, 0.3369, 0], ["Sn", "4j", 0.5, 0, 0.1187]], "relaxed_in": "r²SCAN", "before_relaxation": {"source": "a calculated one from the Alexandria database", "space_group": "Immm", "cell": {"a": 11.537, "b": 11.82, "c": 12.509}, "sites": [["Ba", "8l", 0, 0.1906, 0.2499], ["Ba", "8m", 0.3124, 0, 0.3378], ["Ba", "8n", 0.2746, 0.1729, 0], ["In", "2a", 0, 0, 0], ["In", "2c", 0.5, 0.5, 0], ["Sn", "4g", 0, 0.3277, 0], ["Sn", "4j", 0.5, 0, 0.1194]]}}, "notes_on_the_results": {"notes": ["DFT often gives a metal weak moments that the real one lacks, so this one's may not be real."]}, "run_times": {"relaxation_and_ground_state": ["The learned potential PET-MAD, first guess at the structure, which DFT may not use (18 atoms): 12 s on 4 vCPUs (AMD EPYC).", "r²SCAN single point, 2 runs (18 atoms): 22 s (45 k-points, light settings) and 41 s (16 k-points, spin-polarised) on 4 vCPUs (Intel Xeon).", "r²SCAN single point, 7 runs (spin-polarised, light settings): from 24 s (18 atoms, 45 k-points) to 2.9 min (72 atoms, 12 k-points) on 16 vCPUs (Intel Xeon), summing to 7.1 min.", "r²SCAN relaxation, 4 runs (spin-polarised): from 72 s (18 atoms, 108 k-points, 2 steps) to 5.6 min (36 atoms, 30 k-points, 9 steps) on 16 vCPUs (Intel Xeon), summing to 13 min.", "r²SCAN single point with band energies (18 atoms, 108 k-points, bands at 51 k-points, spin-polarised): 2.5 min on 16 vCPUs (Intel Xeon).", "r²SCAN single point with density of states (18 atoms, 3×3×3 k-mesh, 6×6×6 k-mesh for the density of states, spin-polarised): 51 s on 16 vCPUs (Intel Xeon).", "r²SCAN+SOC single point with density of states (18 atoms, 3×3×3 k-mesh, 6×6×6 k-mesh for the density of states): 2.6 min on 16 vCPUs (Intel Xeon).", "Together these used 6.9 vCPU-hours."]}}